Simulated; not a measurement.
{"formula": "LaNi", "space_group": "Cmcm", "property": "relaxed structure and ground state", "method": {"name": "BLYP", "program": "dft", "in_general": "The crystal is relaxed with density functional theory in a plane-wave PAW code, using BLYP, a GGA functional, with spin. DFT starts from a learned potential's guess (PET-MAD or PET-OMat) where that lies near the starting structure, and from the starting structure too where the guess goes far. A few collinear magnetic orders are tried wherever a moment survives, and the relaxation keeps the starting symmetry unless such an order lowers it. All this is at 0 K, for perfectly ordered crystals, without zero-point energy, spin–orbit coupling, a Hubbard U or long-range dispersion forces."}, "structure": {"cell": {"a": 3.934, "b": 11.216, "c": 4.44}, "sites": [["La", "4c", 0, 0.1326, 0.25], ["Ni", "4c", 0, 0.4195, 0.25]], "relaxed_in": "BLYP", "starting_structure": "a calculated one from the Materials Project", "before_relaxation": {"space_group": "Cmcm", "cell": {"a": 3.81, "b": 10.904, "c": 4.363}, "sites": [["La", "4c", 0, 0.1335, 0.25], ["Ni", "4c", 0, 0.4272, 0.25]]}}, "values": {"volume_Å3_per_atom": 24.49, "density_g_per_cm3": 6.7, "formation_energy_eV_per_atom": -0.457, "band_gap_eV": 0.0, "magnetic_order": "none"}, "notes_on_the_results": {"notes": ["Relaxed LaNi: space group Cmcm, 4 atoms in the primitive cell, 24.49 Å³ per atom, 6.70 g/cm³", "Neighbours: La has 7 Ni (4 at 3.02, 2 at 3.10 and 1 at 3.22 Å) and 8 La (2 at 3.71, 2 at 3.93 and 4 at 3.97 Å). Ni has 2 Ni at 2.86 Å and 7 La (4 at 3.02, 2 at 3.10 and 1 at 3.22 Å).", "Formation energy: −0.457 eV per atom, from double hcp La (space group P6_3/mmc) and ferromagnetic fcc Ni (space group Fm-3m).", "Magnetism: no moments. No lower state came from starting with parallel or opposed spins.", "Band gap (BLYP): none, so it is a metal. The density of states at the Fermi level, averaged over about 0.1 eV, is 0.88 per eV per atom."]}, "run_times": {"this_calculation": ["BLYP single point, 16 runs: from 6 s (4 atoms, 320 k-points, spin-polarised, light settings) to 22 s (8 atoms, 192 k-points, spin-polarised, light settings) on 4 vCPUs, summing to 3.2 min.", "BLYP relaxation (4 atoms, 400 k-points, 6 steps): 15 s on 4 vCPUs (Intel Xeon).", "BLYP relaxation (4 atoms, 2,112 k-points, 6 steps): 12 s on 16 vCPUs (AMD EPYC).", "BLYP single point with band energies (4 atoms, 480 k-points, bands at 358 k-points): 10 s on 4 vCPUs (AMD EPYC).", "Together these used 18 vCPU-minutes."]}}